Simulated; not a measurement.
{"formula": "TbB2", "space_group": "P6/mmm", "property": "relaxed structure and ground state", "method": {"name": "MS2", "program": "VASP 6.6.1", "in_general": "The crystal is relaxed with density functional theory in VASP, a plane-wave PAW code, using MS2, a meta-GGA functional, with spin. DFT starts from a learned potential's guess (PET-MAD or PET-OMat) where that lies near the starting structure, and from the starting structure too where the guess goes far. A few collinear magnetic orders are tried wherever a moment survives, and the relaxation keeps the starting symmetry unless such an order lowers it. All this is at 0 K, for perfectly ordered crystals, without zero-point energy, spin–orbit coupling, a Hubbard U or long-range dispersion forces. VASP gives the energies, forces and stresses, and our own optimiser moves the atoms and the cell, with the stress corrected for the finite cutoff. In our tests, runs on one structure settled in states up to 0.17 eV per atom apart, and volumes were up to 8% too small.", "caveats": ["Holding 4f in the core can leave false steps in formation energy against La and Lu, which keep it in the valence. We haven't measured them in MS2. A frozen 4f shell overstates the lanthanides' contraction. In our r²SCAN tests against measured cells, insulators' volumes were typically 2% too large with Pr or Nd and 1 to 2% too small with Dy to Tm, against 0.5% too large with Y, La or Lu.", "Our PAW files hold the 4f electrons of Tb in the core, as those of a trivalent ion, so its 4f moments and levels are left out unless a method treats that shell by name."]}, "notes": ["Tb is calculated as trivalent, with its 4f electrons held in the core, so their moment and levels are left out.", "Holding 4f in the core can leave false steps in formation energy against La and Lu, which keep it in the valence. We haven't measured them in MS2. A frozen 4f shell overstates the lanthanides' contraction. In our r²SCAN tests against measured cells, insulators' volumes were typically 2% too large with Pr or Nd and 1 to 2% too small with Dy to Tm, against 0.5% too large with Y, La or Lu."], "structure": {"cell": {"a": 3.26, "c": 3.892}, "sites": [["Tb", "1a", 0, 0, 0], ["B", "2d", "1/3", "2/3", 0.5]], "relaxed_in": "MS2", "starting_structure": "a measured one from the Crystallography Open Database", "before_relaxation": {"space_group": "P6/mmm", "cell": {"a": 3.296, "c": 3.889}, "sites": [["Tb", "1a", 0, 0, 0], ["B", "2d", "1/3", "2/3", 0.5]]}}, "values": {"volume_Å3_per_atom": 11.94, "density_g_per_cm3": 8.37, "formation_energy_eV_per_atom": -0.559, "band_gap_eV": 0.0, "magnetic_order_without_4f_moments": "none"}, "measured": ["Measured at an unlisted temperature: a = 3.296 Å and c = 3.889 Å (High Temperatures-High Pressures 22, 453, 1990; COD 1510844). The relaxed volume is 2.1% smaller."], "notes_on_the_results": {"notes": ["Relaxed TbB₂: space group P6/mmm, 3 atoms in the primitive cell, 11.94 Å³ per atom, 8.37 g/cm³", "Neighbours: Tb has 12 B at 2.71 Å and 6 Tb at 3.26 Å. B has 3 B at 1.88 Å and 6 Tb at 2.71 Å.", "Formation energy: −0.559 eV per atom, from hcp Tb (space group P6_3/mmc) and α-rhombohedral B (space group R-3m).", "Magnetism: no moments. No lower state came from starting with parallel spins. Tb's 4f moment is left out, since its 4f electrons are held in the core.", "Band gap (MS2): none, so it is a metal. The density of states at the Fermi level, averaged over about 0.1 eV, is 0.44 per eV per atom."]}, "run_times": {"this_calculation": ["VASP, MS2 single point, 3 runs (3 atoms, light settings): from 17 s (180 k-points, spin-polarised) to 18 s (800 k-points, spin-polarised) on 4 vCPUs, summing to 52 s.", "The learned potential PET-OMat, finite-difference Hessian to precondition DFT's relaxation, 2 runs (3 atoms): 10 to 12 s each on 4 vCPUs (AMD EPYC).", "VASP, MS2 relaxation, 2 runs (3 atoms, 3 steps): 26 s (648 k-points) and 63 s (3,584 k-points) on 4 vCPUs (Intel Xeon).", "VASP, MS2 single point with band energies (3 atoms, 1,440 k-points, bands at 248 k-points): 56 s on 4 vCPUs (AMD EPYC).", "Together these used 15 vCPU-minutes."]}}